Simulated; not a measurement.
{"property": "core-level binding energies and their shifts (XPS)", "surface": "Ir(111), with a quarter layer of O in fcc hollows (2×2)", "species": "TaCl5 (tantalum pentachloride), after a reaction on the surface. It is split into Cl4Ta (bonded to the surface's Ir and O) and Cl (bonded to the surface's Ir). Within the adsorbate 1 Ta–Cl bond opened. Within the slab 2 Ir–O bonds opened.", "structure_from": "r²SCAN+rVV10 in our DFT code relaxed it, after a search with a learned potential. That search was for the whole adsorbate and met this product on the way, so other products may lie lower, and the barrier to it wasn't calculated. In that functional it lies at -3.54 eV from the clean slab and the free adsorbate.", "series": ["Core levels of the products of the adsorption of compounds of Ta on Ir(111), with a quarter layer of O in fcc hollows (2×2), changing the ligands", "Core levels of the products of the adsorption of the compounds MCl5 on Ir(111), with a quarter layer of O in fcc hollows (2×2), changing the central atom M", "Core levels of the products of the adsorption of TaCl5 on metals with adsorbed O, changing the metal, with its usual cover of O"], "slab": "The slab was cut from the bulk crystal, with 4 atomic layers. The lowest 2 are held at the bulk's places. Here its cell has 64 Ir, 4 O, Ta and 5 Cl in all, on 1.02 nm², which makes 0.98 of the added species per nm².", "definition": "A binding energy is the energy that takes one electron out of that atom's core shell, with the other electrons relaxed and the nuclei held, as in the main line of an X-ray photoelectron spectrum (XPS). It counts from the Fermi level. For a shift from a gas, the clean face's work function is added. A shift is this line less the other, so that a positive one is a higher binding energy. Its initial-state part is the change in the depth of the shell's Kohn–Sham level without a hole, and its final-state part is the rest, which is negative where the hole is better screened. Satellites, multiplets and vibrations are left out.", "method": "Plane-wave PAW DFT in VASP 6.6.1, in r²SCAN, RPBE and PBEsol, all on that one structure, with a cutoff of 450 eV, real-space projectors, Gaussian smearing of 0.15 eV, a shifted 3×3 mesh, and the Coulomb kernel cut off across the vacuum. The PAW files are Ir, O, Ta_pv and Cl_GW. Each energy is the difference of two self-consistent total energies, with and without the hole (ΔSCF). The hole is spherical and has no spin, and the rest of the core is frozen. The runs have no spin. The electron goes to the Fermi level. Our own classical correction, for a charge and its mirror image with the calculated dipole, takes out the repulsion of the hole's periodic images. Charges are Bader's, from critic2, and count the hole's own. They're only a rough guide to a shift, since a hole makes its atom's basin swell, and the border between two atoms of one element moves easily. So a species' gain of Bader electrons overstates what the hole draws from the slab, most of all where its atom is bonded to the surface. A bond here is a distance within about 0.4 Å of the sum of two covalent radii.", "scale": "The calculation gives only differences, so each functional is made to match one measured line of each element, which no shift depends on: Ta 4f7/2 at 21.6 eV from the Fermi level in tantalum (as given by the X-Ray Data Booklet); Cl 2p3/2 at 207.39 eV in HCl gas (as given by Beach, 1985); Ir 4f7/2 at 60.8 eV from the Fermi level in iridium (as given by the X-Ray Data Booklet); O 1s at 539.9 eV in H2O gas (as given by Ozaki et al., 2016).", "known_errors": "Our lab check was on faces of metals, clean and with atoms or small molecules. r²SCAN missed 19 measured shifts of the substrate's own top atoms by 0.07 eV on average, or 20% of their mean size (RPBE by 0.06 eV and PBEsol by 0.06 eV), and by 0.1 at most, and had the right sign in 15 of the 15 of 0.2 eV or more. It missed 34 binding energies by 0.20 eV on average, or 0.05% (RPBE by 0.26 eV and PBEsol by 0.27 eV), and by 0.7 at most. In a change of those from one species or surface to another it missed by 0.29 eV, or 23% of the changes' mean size. That met our own marks. It had no case like this one, with such a species on this sort of substrate, so these values' errors may be larger. A transition metal's own line in a compound is less sure: r²SCAN missed 6 measured shifts of Ti, Cr, Fe and Co between gases by 0.45 eV on average, or 18% (HSE06 by 0.30 eV). The scale of Ta is set in a metallic crystal, and carries over to other materials less well. On such scales r²SCAN's binding energies of gases were off from measurements by -0.1 to +0.1 eV for Sn, -1.2 to -0.3 eV for Ti, -1.1 to -0.3 eV for Cr, +0.3 to +0.4 eV for Fe and +0.2 to +0.9 eV for Co (at most 0.3%), and no other element was tested. A distance between such a line and another element's has that error too, and shifts between like compounds should be surer. On the molecules by which we chose the PAW files, r²SCAN's shifts differed on average from those of all-electron PySCF, whose whole core relaxes, by 0.19 eV for Ta (6%; 3 molecules; 0.07 eV in the final-state part alone), 0.09 eV for Cl (3%; 7 molecules; 0.03 eV in the final-state part alone) and 0.03 eV for O (2%; 8 molecules; 0.05 eV in the final-state part alone). No all-electron calculation has tested the frozen core of Ir. In tests on Al, Cu or Ru, a line moved by 0.02 eV on average and 0.07 at most with the holes twice as far apart, at the same coverage (6 holes, in PBEsol); by 0.01 eV on average and 0.02 at most with a finer k-mesh (6 holes, in PBEsol); by 0.04 eV on average and 0.14 at most with a cutoff of 600 eV and exact projectors (6 holes, in r²SCAN). At the top of a tall species the holes' distance moved one by 0.11 eV. No thicker slab of a metal was tested. No shift of a surface species from a free molecule was checked against measurements, and such a one also has the error of the face's vacuum level. The lines are for this coverage, and include the field of the species in the other cells. In three PBEsol tests outside metals, a quarter of the coverage moved a line by 0.14 to 0.37 eV, or 14 to 27% of the species' change to the vacuum level. A line also depends on its structure: bonds 0.02 Å shorter moved one molecule's Hf 4f by 0.22 eV.", "substrate": {"about": "Its own lines are of a hole in a supercell of 64 atoms of the bulk crystal, at the slab's calculated lattice. The scales' crystals have lattices of their own, so even a pure metal's line can differ a little from the one that sets its scale.", "binding_energy_eV": {"Ir 4f7/2": {"r²SCAN": 60.81, "RPBE": 60.81, "PBEsol": 60.81}}, "clean_face's_work_function_eV": {"r²SCAN": 5.71, "RPBE": 5.47, "PBEsol": 5.73}, "work_function_with_the_species_in_r²SCAN_eV": 6.2}, "lines": [{"line": "Ta 4f7/2", "atom": "Ta1", "which_is": "Ta in Cl4Ta, bonded to 4 Cl, and to O and 2 Ir of the surface", "atoms_like_it_with_itself": 1, "bond_lengths_ang": {"Cl": [2.3, 2.47, 2.56, 2.79], "surface O": [1.8], "surface Ir": [2.61, 3.06]}, "height_over_the_clean_face's_outermost_heavy_atom_ang": 1.1, "binding_energy_eV": {"r²SCAN": 24.39, "RPBE": 24.13, "PBEsol": 24.05}, "shifts": [{"from": "free TaCl5's Ta bonded to 5 Cl", "eV": {"r²SCAN": -3.75, "RPBE": -3.7, "PBEsol": -3.47}, "initial-state_part_in_r²SCAN_eV": -1.07, "final-state_part_in_r²SCAN_eV": -2.68}], "in_r²SCAN": {"bader_charge_without_and_with_the_hole_e": [2.32, 1.91], "species'_gain_of_bader_electrons_with_the_hole": 1.2, "correction_for_the_hole's_images_already_included_eV": 0.0}}, {"line": "Cl 2p3/2", "atom": "Cl2", "which_is": "Cl, bonded to Ir of the surface", "atoms_like_it_with_itself": 1, "bond_lengths_ang": {"surface Ir": [2.29]}, "height_over_the_clean_face's_outermost_heavy_atom_ang": 1.1, "binding_energy_eV": {"r²SCAN": 196.77, "RPBE": 196.93, "PBEsol": 196.97}, "shifts": [{"from": "free TaCl5's Cl bonded to Ta (the mean of 5 such atoms, at 205.97 eV in r²SCAN, which lie from 205.54 to 206.26)", "eV": {"r²SCAN": -3.49, "RPBE": -3.46, "PBEsol": -3.26}, "initial-state_part_in_r²SCAN_eV": -0.8, "final-state_part_in_r²SCAN_eV": -2.69}], "in_r²SCAN": {"bader_charge_without_and_with_the_hole_e": [-0.37, 0.07], "species'_gain_of_bader_electrons_with_the_hole": 0.64, "correction_for_the_hole's_images_already_included_eV": -0.01}}, {"line": "Cl 2p3/2", "atom": "Cl3", "which_is": "Cl in Cl4Ta, bonded to Ta, and to Ir of the surface", "atoms_like_it_with_itself": 1, "bond_lengths_ang": {"Ta": [2.79], "surface Ir": [2.37]}, "height_over_the_clean_face's_outermost_heavy_atom_ang": 1.1, "binding_energy_eV": {"r²SCAN": 197.55, "RPBE": 197.67, "PBEsol": 197.73}, "shifts": [{"from": "free TaCl5's Cl bonded to Ta (the mean of 5 such atoms, at 205.97 eV in r²SCAN, which lie from 205.54 to 206.26)", "eV": {"r²SCAN": -2.71, "RPBE": -2.72, "PBEsol": -2.5}, "initial-state_part_in_r²SCAN_eV": -0.15, "final-state_part_in_r²SCAN_eV": -2.56}], "in_r²SCAN": {"bader_charge_without_and_with_the_hole_e": [-0.45, 0.02], "species'_gain_of_bader_electrons_with_the_hole": 0.68, "correction_for_the_hole's_images_already_included_eV": -0.01}}, {"line": "Cl 2p3/2", "atom": "Cl4", "which_is": "Cl in Cl4Ta, bonded to Ta, and to Ir of the surface", "atoms_like_it_with_itself": 2, "bond_lengths_ang": {"Ta": [2.56], "surface Ir": [2.4]}, "height_over_the_clean_face's_outermost_heavy_atom_ang": 1.2, "binding_energy_eV": {"r²SCAN": 198.01, "RPBE": 198.13, "PBEsol": 198.17}, "shifts": [{"from": "free TaCl5's Cl bonded to Ta (the mean of 5 such atoms, at 205.97 eV in r²SCAN, which lie from 205.54 to 206.26)", "eV": {"r²SCAN": -2.24, "RPBE": -2.26, "PBEsol": -2.06}, "initial-state_part_in_r²SCAN_eV": 0.23, "final-state_part_in_r²SCAN_eV": -2.47}], "in_r²SCAN": {"bader_charge_without_and_with_the_hole_e": [-0.45, 0.03], "species'_gain_of_bader_electrons_with_the_hole": 0.66, "range_of_the_like_atoms'_initial-state_shifts_from_this_one_eV": [0.0, 0.29], "correction_for_the_hole's_images_already_included_eV": -0.01}}, {"line": "Cl 2p3/2", "atom": "Cl5", "which_is": "Cl in Cl4Ta, bonded to Ta", "atoms_like_it_with_itself": 1, "bond_lengths_ang": {"Ta": [2.3]}, "height_over_the_clean_face's_outermost_heavy_atom_ang": 3.3, "binding_energy_eV": {"r²SCAN": 197.9, "RPBE": 198.02, "PBEsol": 198.04}, "shifts": [{"from": "free TaCl5's Cl bonded to Ta (the mean of 5 such atoms, at 205.97 eV in r²SCAN, which lie from 205.54 to 206.26)", "eV": {"r²SCAN": -2.35, "RPBE": -2.37, "PBEsol": -2.2}, "initial-state_part_in_r²SCAN_eV": -0.53, "final-state_part_in_r²SCAN_eV": -1.82}], "in_r²SCAN": {"bader_charge_without_and_with_the_hole_e": [-0.53, 0.06], "species'_gain_of_bader_electrons_with_the_hole": 0.82, "correction_for_the_hole's_images_already_included_eV": -0.13}}, {"line": "Ir 4f7/2", "atom": "Ir6", "which_is": "surface Ir bonded to 9 Ir, and to Cl and Ta of the species", "atoms_like_it_with_itself": 1, "bond_lengths_ang": {"Ir": "2.66 to 2.79", "species Cl": [2.43], "species Ta": [3.06]}, "height_over_the_clean_face's_outermost_heavy_atom_ang": -1.2, "binding_energy_eV": {"r²SCAN": 60.65, "RPBE": 60.64, "PBEsol": 60.65}, "shifts": [{"from": "the substrate's own line", "eV": {"r²SCAN": -0.16, "RPBE": -0.16, "PBEsol": -0.16}, "initial-state_part_in_r²SCAN_eV": -0.21, "final-state_part_in_r²SCAN_eV": 0.05}], "in_r²SCAN": {"bader_charge_without_and_with_the_hole_e": [0.03, -0.12], "correction_for_the_hole's_images_already_included_eV": 0.0}}, {"line": "O 1s", "atom": "O7", "which_is": "surface O bonded to Ir, and to Ta of the species", "atoms_like_it_with_itself": 1, "bond_lengths_ang": {"Ir": [2.06], "species Ta": [1.8]}, "height_over_the_clean_face's_outermost_heavy_atom_ang": 0.8, "binding_energy_eV": {"r²SCAN": 529.66, "RPBE": 529.74, "PBEsol": 529.92}, "in_r²SCAN": {"bader_charge_without_and_with_the_hole_e": [-0.91, -0.63], "correction_for_the_hole's_images_already_included_eV": -0.01}}, {"line": "Ir 4f7/2", "atom": "Ir8", "which_is": "surface Ir bonded to 9 Ir, and to Ta of the species", "atoms_like_it_with_itself": 1, "bond_lengths_ang": {"Ir": "2.64 to 2.80", "species Ta": [2.61]}, "height_over_the_clean_face's_outermost_heavy_atom_ang": -1.2, "binding_energy_eV": {"r²SCAN": 60.49, "RPBE": 60.49, "PBEsol": 60.49}, "shifts": [{"from": "the substrate's own line", "eV": {"r²SCAN": -0.32, "RPBE": -0.32, "PBEsol": -0.32}, "initial-state_part_in_r²SCAN_eV": -0.44, "final-state_part_in_r²SCAN_eV": 0.12}], "in_r²SCAN": {"bader_charge_without_and_with_the_hole_e": [-0.29, -0.42], "correction_for_the_hole's_images_already_included_eV": 0.0}}, {"line": "Ir 4f7/2", "atom": "Ir9", "which_is": "surface Ir bonded to 9 Ir, and to Cl of the species", "atoms_like_it_with_itself": 3, "bond_lengths_ang": {"Ir": "2.69 to 2.74", "species Cl": [2.37]}, "height_over_the_clean_face's_outermost_heavy_atom_ang": -1.2, "binding_energy_eV": {"r²SCAN": 60.52, "RPBE": 60.53, "PBEsol": 60.54}, "shifts": [{"from": "the substrate's own line", "eV": {"r²SCAN": -0.29, "RPBE": -0.28, "PBEsol": -0.27}, "initial-state_part_in_r²SCAN_eV": -0.34, "final-state_part_in_r²SCAN_eV": 0.05}], "in_r²SCAN": {"bader_charge_without_and_with_the_hole_e": [0.13, -0.04], "range_of_the_like_atoms'_initial-state_shifts_from_this_one_eV": [-0.01, 0.06], "correction_for_the_hole's_images_already_included_eV": 0.0}}], "agreement_of_the_functionals": {"shifts_whose_sign_they_agree_on": 8, "shifts_whose_sign_they_disagree_on": 0, "their_mean_span": "0.14 eV, or 7% of the shifts' mean size"}, "clean_face's_top_atoms'_binding_energies_in_r²SCAN_eV": ["O bonded to 3 Ir, 0.0 Å deep: 530.22", "Ir bonded to O and 9 Ir, 1.2 Å deep: 60.71", "Ir bonded to 9 Ir, 1.3 Å deep: 60.08", "Ir bonded to 12 Ir, 3.4 Å deep: 60.88"], "structure": {"about": "In Å, with z along the outward normal. The atoms with lines are numbered, and the rest of the species and the slab's nearest atoms follow.", "cell_ang": [[10.844, 0.0, 0.0], [-5.422, 9.391, 0.0], [0.0, 0.0, 22.0]], "atoms": ["Ta1 0.00 0.00 0.00", "Cl2 5.56 3.62 0.01", "Cl3 2.49 -1.26 0.04", "Cl4 -2.22 -1.28 0.07", "Cl5 0.10 -0.54 2.24", "Ir6 1.55 1.31 -2.28", "O7 -1.12 1.38 -0.29", "Ir8 0.17 -1.11 -2.35", "Ir9 2.86 -1.09 -2.30", "Cl 1.72 1.77 0.10", "Ir -1.21 1.32 -2.35", "Ir 5.61 3.61 -2.28", "Ir -2.52 -1.10 -2.30", "Ir -1.12 -3.42 -2.34", "Ir 1.48 -3.41 -2.35", "Ir 2.90 3.60 -2.36", "Ir -1.18 -0.30 -4.51", "Ir 1.54 -0.29 -4.51", "Ir 4.24 1.29 -2.35", "Ir 0.18 3.63 -2.40", "Ir 0.18 -2.67 -4.57", "Ir 0.18 2.04 -4.52", "Ir 2.89 -2.64 -4.55", "Ir 2.90 2.05 -4.54", "Ir 4.22 -0.31 -4.53", "Ir 4.30 -3.41 -2.31", "Ir 5.59 -1.14 -2.30", "O 2.87 5.19 -1.10", "O 2.89 -4.20 -1.10", "Ir -2.54 3.60 -2.34", "O 5.60 0.46 -1.07", "Ir -3.88 1.29 -2.34"]}, "run_times": ["the ground state of a slab in VASP, in PBEsol and then RPBE and then r²SCAN (74 atoms): 1,464 s on 16 vCPUs (AMD EPYC).", "a core hole of a slab in VASP, in PBEsol and then RPBE and then r²SCAN, 9 runs (74 atoms): 2,105 to 3,770 s each on 16 vCPUs (AMD EPYC, Intel Xeon)."]}